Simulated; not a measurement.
{"formula": "BiFe2OsO8", "space_group": "Cmmm", "property": "electric field gradients and quadrupole couplings", "method": {"name": "r²SCAN+U (U = 2.5 eV on Fe)", "program": "dft", "known_error": "These runs use the DFT code's usual PAW data, as the ground state did."}, "notes": ["Spin–orbit coupling is left out, which can move the gradients at and beside Bi and Os. In our tests it moved some heavy elements' by next to nothing, and Bi's in Bi₂Se₃ by over half.", "We haven't compared a gradient at Os with measurement, so the known error doesn't cover it.", "The gradients are those of the magnetic state, whose order, uneven filling of the orbitals or slight distortion can give a site a gradient or an asymmetry that the structure's symmetry forbids. Where it makes a site's atoms differ, the largest is given. An NQR line leaves out the hyperfine field of that order, which would split it.", "The gradient at Os depends on how its open d shell is filled, which spin–orbit coupling, left out here, can change. In our tests on four salts of Fe with nearly degenerate d orbitals, the splittings were mostly 1.6 to 3 times too large.", "The remaining notes are on the crystal's structure and ground state.", "The magnetic orders were compared without spin–orbit coupling, which is strong on Os, and can change which is lowest.", "r²SCAN+U can choose the wrong magnetic order, or give one to a crystal that really has none."], "caution": "Some of these results are doubtful; see the notes after them.", "structure": {"cell": {"a": 6.545, "b": 6.586, "c": 6.39}, "sites": [["Bi", "2a", 0, 0, 0], ["Fe", "4l", 0, 0.5, 0.2532], ["Os", "2d", 0, 0, 0.5], ["O", "4g", 0.3211, 0, 0], ["O", "4h", 0.2878, 0, 0.5], ["O", "8n", 0, 0.198, 0.2754]], "relaxed_in": "r²SCAN+U (U = 2.5 eV on Fe)", "starting_structure": "a calculated one from the Alexandria database"}, "values": {"sites": {"Bi": {"Vzz_1e21_V_per_m2": 36.8, "asymmetry": 0.63, "Vzz_axis": "along b", "isotope": "209Bi", "quadrupole_coupling_size_MHz": 375, "highest_NQR_line_MHz": 60.4}, "Fe": {"Vzz_1e21_V_per_m2": 2.95, "asymmetry": 0.2}, "Os": {"Vzz_1e21_V_per_m2": -28.9, "asymmetry": 0.12, "isotope": "189Os", "quadrupole_coupling_size_MHz": 602, "highest_NQR_line_MHz": 302}, "O1": {"Vzz_1e21_V_per_m2": -7.82, "asymmetry": 0.86, "isotope": "17O", "quadrupole_coupling_size_MHz": 4.84, "highest_NQR_line_MHz": 1.31}, "O2": {"Vzz_1e21_V_per_m2": 3.33, "asymmetry": 0.19, "isotope": "17O", "quadrupole_coupling_size_MHz": 2.06, "highest_NQR_line_MHz": 0.614}, "O3": {"Vzz_1e21_V_per_m2": -8.42, "asymmetry": 0.32, "isotope": "17O", "quadrupole_coupling_size_MHz": 5.21, "highest_NQR_line_MHz": 1.53}}}, "ground_state": {"method": "r²SCAN+U", "program": "dft", "energy_above_hull_meV_per_atom": 66, "magnetic_order": "antiferromagnetic"}, "notes_on_the_results": {"notes": ["The gradients are for atoms at rest. Vzz is the tensor's principal value of largest size. A coupling is the size of eQVzz/h, for the isotope's tabulated quadrupole moment Q (Stone, IAEA, INDC(NDS)-0833, 2021, and for Bi arXiv:2503.19488). A site's number counts its element's sites in the structure's order.", "By Löwdin's projections in the DFT code, Bi's p orbital along the axis of Vzz holds 0.51 electrons, and the two across it 0.55 each on average. These counts move charge from anions to cations, so they compare only between sites with like neighbours, and to about 0.03 electron. In our tests an imbalance of under 0.2 electron followed the gradient poorly.", "At Fe, Os, O1, O2 and O3, a coarser mesh of k-points may change the gradient by up to a quarter, or by 0.04 × 10²¹ V/m² where it is small.", "Where the asymmetry is near 1, Vzz's sign and axis say little.", "The remaining notes are on the crystal's structure and ground state.", "The electrons with a U may settle in several states, and this is the lowest that a search found in this cell.", "The crystal comes out as a metal with its U, which suits insulators: a U favours moments, and an order of charges or orbitals that would open a gap can be missed."]}, "run_times": {"this_property": ["r²SCAN+U single point with electric field gradients (24 atoms, 726 k-points, spin-polarised): 4.8 min on 16 vCPUs (Intel Xeon).", "r²SCAN+U single point with electric field gradients on a coarser k-mesh as a check (24 atoms, 324 k-points, spin-polarised): 86 s on 16 vCPUs (Intel Xeon).", "r²SCAN+U single point (24 atoms, 324 k-points, spin-polarised): 65 s on 16 vCPUs (Intel Xeon).", "Together these used 2.0 vCPU-hours."]}}